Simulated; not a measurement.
{"formula": "CaFeGaO4", "space_group": "Cmcm", "property": "refractive index and optical absorption", "method": {"name": "r²SCAN+U by independent particles, moved to HSE06's gap, without excitons, local fields, phonons or spin–orbit coupling", "program": "dft", "known_error": "We have no test on magnets, and in our tests on 54 other crystals with direct gaps over 1.2 eV, it missed the refractive index measured below the gap by 3% on average."}, "notes": ["In a magnet one shift for all transitions is crude, and those within an ion's own shell, which colour many such crystals, are missing.", "The onsets share the error of HSE06's gap. In our tests on 44 magnetic insulators of 3d metals, HSE06 missed the measured gap, mostly an edge of absorption, by 0.7 eV on average, and was usually too wide.", "The remaining notes are on the crystal's structure and ground state.", "In our tests on oxides, the gap in r²SCAN with a U missed measured ones by 0.5 eV on average, and was about as often too wide as too narrow.", "r²SCAN+U can choose the wrong magnetic order, or give one to a crystal that really has none."], "caution": "Some of these results are doubtful; see the notes after them.", "values": {"refractive_index_at_long_wavelengths": 1.87, "electronic_permittivity": 3.49, "refractive_index_at_589_nm": 1.91, "refractive_index_at_589_nm_by_polarisation": {"along a": 1.83, "along b": 1.93, "along c": 1.97}, "birefringence_at_long_wavelengths": 0.121, "birefringence_at_589_nm": 0.135, "abbe_number": 27, "onset_of_direct_absorption_at_1_per_μm_eV": 4.23, "onset_above_band_gap_eV": 0.09, "onset_of_direct_absorption_at_10_per_μm_eV": 4.62, "direct_absorption_at_589_nm_per_μm": 0, "efficiency_of_an_ideal_solar_cell_0.5_μm_thick_by_direct_absorption_percent": 0.0}, "structure": {"cell": {"a": 6.106, "b": 9.284, "c": 6.403}, "sites": [["Ca", "4a", 0, 0, 0], ["Fe", "4c", 0, 0.353, 0.25], ["Ga", "4c", 0, 0.646, 0.25], ["O", "8f", 0, 0.2523, 0.5046], ["O", "8g", 0.2206, 0.5023, 0.25]], "relaxed_in": "r²SCAN+U (U = 2.5 eV on Fe)", "starting_structure": "a calculated one from the Alexandria database"}, "ground_state": {"method": "r²SCAN+U", "program": "dft", "energy_above_hull_meV_per_atom": 73, "magnetic_order": "antiferromagnetic"}, "notes_on_the_results": {"notes": ["Every transition is moved up by 1.11 eV, which makes the least direct gap 4.15 eV, as in HSE06. That is also its band gap, to within 0.02 eV.", "The transition across r²SCAN+U's least direct gap is weak: its Kane energy 2|p|²/m is 0.07 eV, as a mean over polarisations (0.20 along a, 0.00 along b and 0.00 along c). No transition at that point up to 3.0 eV higher has a mean Kane energy of 1 eV.", "Some polarisation reaches 1 per μm at 4.16 eV, and at 4.40 eV all of them do, a spread of 0.24 eV. By axis, it is first reached at 4.16 eV along a, 4.35 eV along b and 4.38 eV along c.", "Up to 11 eV, the mean ε₂, smoothed, has peaks of 2.5 at 5.3 eV, 2.7 at 5.9 eV, 2.9 at 8.0 eV and 2.7 at 9.6 eV.", "The order of its spins splits polarisations that the given structure makes alike, so the spread of the onsets is unsure, and the birefringence may owe something to that order."]}, "run_times": {"this_property": ["HSE06 single point with band energies (28 atoms, 18 k-points, bands at 6 k-points, spin-polarised): 77 s on 16 vCPUs (AMD EPYC).", "r²SCAN+U single point with independent-particle optics, 2 runs (28 atoms, 96 k-points, spin-polarised): 36 s (1 k-point for the optics, 83 empty bands) and 25 min (120 empty bands) on 16 vCPUs (AMD EPYC).", "Together these used 7.2 vCPU-hours."]}}